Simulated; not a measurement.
{"formula": "CsLiMnSe2", "space_group": "I-4m2", "property": "magnetocrystalline anisotropy and orbital moments", "method": {"name": "r²SCAN with spin–orbit coupling, in the projected form, by second variation", "program": "dft", "known_error": "On insulators with first-row d³ or high-spin d⁵ ions in our tests, it missed the measured anisotropy by up to 0.35 meV per magnetic atom. On eight of those in the DFT code, second variation missed by up to 0.13 meV, which was half of that crystal's measured value, and gave the wrong sign for one with a tiny anisotropy. r²SCAN has no unique form for spins that can tilt. On 60 random magnets with small cells, in the DFT code but with older PAW data and coarser k-meshes, the spin–orbit part in its multicollinear form, which we trust less, differed from the projected form's by a median of 21%, and had the other sign for 6. In the projected form, second variation came within 10% of self-consistent runs for 56 of the 58 of those that had both."}, "notes": ["In the calculated order, spins are opposed in all of the Mn–Mn pairs at 4.26 Å and in none at 6.03 Å. The real crystal's pattern can be another.", "The anisotropy is for 0 K, and includes the dipolar energy. We haven't tested the orbital moments against measurements.", "The remaining notes are on the crystal's structure and ground state.", "Without a U, the gap in r²SCAN+rVV10 of a compound with moments on an open d shell can be several times too narrow.", "r²SCAN+rVV10 can choose the wrong magnetic order, or give one to a crystal that really has none."], "values": {"anisotropy_constant_MJ_per_m3": 0.15, "anisotropy_energy_meV_per_magnetic_atom": 0.13, "easy_axis": "c", "direction_is_clear_of_the_known_error": false, "orbital_moments_μB": {"spins along c": {"Mn": 0.019}, "spins along [1 −1 0]": {"Mn": 0.015}}}, "structure": {"cell": {"a": 4.264, "c": 14.447}, "sites": [["Cs", "2a", 0, 0, 0], ["Li", "2c", 0, 0.5, 0.25], ["Mn", "2d", 0, 0.5, 0.75], ["Se", "4e", 0, 0, 0.3465]], "relaxed_in": "r²SCAN+rVV10", "starting_structure": "a calculated one, made by putting other elements into a structure from the Materials Project or the Crystallography Open Database and relaxing it with the learned potential PET-OMat"}, "ground_state": {"method": "r²SCAN+rVV10", "program": "dft", "energy_above_hull_meV_per_atom": 0, "magnetic_order": "antiferromagnetic"}, "notes_on_the_results": {"notes": ["Spin–orbit coupling is added to the collinear state by second variation. In r²SCAN the spin moments within atomic spheres are Mn ±4.21 μB. Without spin–orbit coupling, and on a rough k-mesh, the gap is about 2.5 eV.", "The easiest direction comes out as c. Spins along [1 −1 0] cost 0.127 meV per magnetic atom more, and along [110], the hardest, 0.130. The barrier between the first two is K = 0.155 MJ/m³. In our tests on insulators semilocal functionals have missed by as much as this K, so which direction is easiest is in some doubt. The order has less symmetry than the crystal, and this is for the domain whose spins are reversed by the shortest step along [1 −1 1] and kept by that along [111].", "In meV per magnetic atom, the energy along [1 −1 0] less that along c is made of +0.100 from spin–orbit coupling in second variation and +0.026 from the dipolar fields between the atoms (without a sample's shape). Half the change in each element's spin–orbit energy is Cs −0.002, Li +0.000, Mn +0.059, Se +0.045. That splits what two elements cause together equally between them, and would add up to the first part if second order were exact.", "Orbital moments are means over a site's atoms, projected on orthogonalised (Löwdin) atomic orbitals, in second variation, and positive where parallel to the atom's spin.", "The dipolar part is summed over the spin density of the run without spin–orbit coupling. It leaves out each atom's field on itself, taking an atom to be all the points that lie nearest to it. With touching spheres as the atoms, it would be +0.029 meV per magnetic atom, in place of +0.026.", "In its projected form, r²SCAN sees the spin density only along the direction that is being tested, so a tilt of the spins away from that direction has no exchange field.", "The finest k-mesh has 288 points, with a smearing of 0.05 eV. The directions are compared by their free energies at that smearing. The PAW data and the cutoff, of 528 eV, are the defaults of the DFT code."]}, "run_times": {"this_property": ["r²SCAN single point (10 atoms, 36 k-points, spin-polarised): 10 s on 4 vCPUs (Intel Xeon).", "NumPy and SciPy, dipolar sum over the spin density: 4 s on 4 vCPUs (Intel Xeon).", "r²SCAN single point with force-theorem magnetic anisotropy, continued from the converged state, 2 runs (10 atoms, 36 k-points, spin-polarised): 34 s and 1.8 min (288-point k-mesh for the non-self-consistent bands) on 4 vCPUs (Intel Xeon).", "Together these used 11 vCPU-minutes."]}}